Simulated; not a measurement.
{"formula": "Sr2PdTeO6", "space_group": "C2/m", "property": "dielectric response", "method": {"name": "r²SCAN perturbation theory, at 0 K", "program": "dft", "known_error": "In our tests against measurements, in r²SCAN, electronic permittivities under 5, in transition metals' compounds, were typically 10% off (4 crystals), and static ones under 20 were 4% off (85, mostly measured at room temperature)."}, "notes": ["The indices and the reflectance, at normal incidence, hold well below the gap and above the vibrations, and the polarisability is by Clausius and Mossotti's relation. A single permittivity is a mean over directions, and the single index and the reflectance follow from the mean electronic permittivity. The principal indices are listed lowest first, and the birefringence is their spread.", "Tensors have x along a and y in the plane of a and b, and a Born tensor is that of the atom at its site's listed position, with a row for each direction of the field. An element's sites are numbered in the structure's order.", "The listed frequencies are harmonic, at Γ and transverse, with each degenerate set given once. Stability away from Γ wasn't calculated.", "The values leave out spin–orbit coupling.", "The remaining notes are on the crystal's structure and ground state.", "In our tests on compounds of Rh, Ir, Pd, Pt or Au with oxygen or a halogen, the gap in r²SCAN was typically 30 to 50% narrower than HSE06's, which may itself be too wide."], "caution": "Some of these results are doubtful; see the notes after them.", "structure": {"cell": {"a": 10.762, "b": 5.406, "c": 5.052, "beta": 109.76}, "sites": [["Sr", "4i", 0.2309, 0, 0.7158], ["Pd", "2a", 0, 0, 0], ["Te", "2d", 0, 0.5, 0.5], ["O", "4i", 0.3263, 0, 0.2307], ["O", "8j", 0.0715, 0.2494, 0.3115]], "relaxed_in": "r²SCAN", "starting_structure": "a calculated one from the Alexandria database"}, "values": {"static_permittivity": 11.6, "electronic_permittivity": 4.5, "ionic_permittivity": 7.13, "refractive_index": 2.12, "principal_refractive_indices": [1.963, 2.184, 2.208], "birefringence": 0.245, "reflectance_below_the_gap": 0.129, "electronic_polarisability_Å3_per_formula_unit": 17.8, "static_permittivity_tensor": [[9.53, 0, -1.09], [0, 15.0, 0], [-1.09, 0, 10.3]], "electronic_permittivity_tensor": [[3.85, 0, 0], [0, 4.77, 0], [0, 0, 4.87]], "born_charges_e": [{"site": "Sr", "mean": 2.6, "tensor": [[2.78, 0, 0.29], [0, 2.38, 0], [0.35, 0, 2.63]]}, {"site": "Pd", "mean": 1.56, "tensor": [[-0.36, 0, 0.32], [0, 2.36, 0], [0.71, 0, 2.7]]}, {"site": "Te", "mean": 5.55, "tensor": [[4.92, 0, -0.19], [0, 6.63, 0], [-2.26, 0, 5.11]]}, {"site": "O1", "mean": -2.19, "tensor": [[-1.95, 0, -0.5], [0, -2.08, 0], [-0.2, 0, -2.53]]}, {"site": "O2", "mean": -1.98, "tensor": [[-1.55, 0.23, 0.08], [0.3, -2.4, -0.87], [0.32, -0.91, -2.0]]}], "infrared_active_frequencies_cm-1": [117, 145, 159, 200, 222, 256, 303, 327, 337, 365, 436, 484, 616, 634, 693], "permittivity_that_each_adds": [1.46, 0.5, 0.36, 0.72, 0.35, 0.14, 0.01, 0.53, 1.21, 0.66, 0.01, 0.31, 0.38, 0.43, 0.06], "other_optical_frequencies_cm-1": [137, 139, 168, 168, 232, 256, 398, 417, 461, 635, 645, 725], "highest_polar_longitudinal_frequency_cm-1": 729}, "ground_state": {"method": "r²SCAN", "program": "dft", "energy_above_hull_meV_per_atom": 14, "magnetic_order": "none"}, "notes_on_the_results": {"notes": ["The k-mesh may be coarse for the vibrations. It wasn't refined further, since a small error in their forces would change the static permittivity by under 4%.", "Of the 7.13 that the ions add to the mean permittivity, 1.46 comes from the vibration at 117 cm⁻¹ (kinetic energy 63% Sr, 14% Pd and 13% Te), 1.21 from that at 337 cm⁻¹ (69% O and 30% Te) and 0.72 from that at 200 cm⁻¹ (37% Sr, 28% Te and 26% O). The polar vibrations' mean frequency, weighted by what each adds and taken over inverse squares, is 191 cm⁻¹.", "The lowest optical vibration's kinetic energy is 63% Sr, 14% Pd and 13% Te, and the highest one's 100% O.", "The structure's symmetry forbids piezoelectricity."]}, "run_times": {"this_property": ["r²SCAN DFPT Γ-point phonons, permittivity and Born charges with their ground state (10 atoms, 120 k-points, further k-points of its own for the field's response): 42 s on 16 vCPUs (AMD EPYC)."]}}